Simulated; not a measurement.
{"material": "amorphous Sb₅₆Ge₈S₃₆", "nominal_atomic_percent": {"Ge": 8.0, "S": 36.0, "Sb": 56.0}, "how_its_cells_were_made": "A learned potential (a NEP) cooled 6 melts of about 100 atoms (starting temperature 1200 K) at 0.7 K/ps, under 0.3 GPa, and another, PET-MAD, annealed them. VASP, in r²SCAN+rVV10 without spin, then relaxed each glass's atoms and volume at 0 K. The melts were cooled under a load, which was chosen to bring six trial glasses near their measured densities. So fast a quench leaves more disorder than a real glass has, and the composition may really crystallise or unmix.", "cell": "Number 1 of 6. One cell's values scatter about the glass's.", "atoms_in_the_cell": {"Ge": 8, "S": 36, "Sb": 56}, "structure": {"method": "A learned potential's quench, last relaxed in r²SCAN+rVV10 by our DFT code.", "cubic_cell_side_angstrom": 14.336, "positions_angstrom": {"Ge": [[10.99, 8.06, 9.42], [4.11, 7.54, 8.43], [13.98, 11.22, 1.05], [5.63, 11.79, 5.16], [1.31, 13.14, 9.23], [1.87, 3.64, 4.78], [13.75, 4.32, 13.89], [9.11, 12.3, 4.69]], "S": [[4.85, 3.61, 2.13], [10.58, 13.74, 11.11], [14.04, 2.09, 13.43], [12.49, 8.32, 5.74], [4.14, 11.93, 3.49], [7.67, 0.91, 1.22], [2.51, 4.51, 12.62], [3.52, 10.78, 0.08], [8.41, 3.4, 12.5], [1.05, 2.49, 10.17], [1.74, 2.58, 6.82], [4.8, 12.25, 7.14], [7.23, 1.1, 10.07], [4.2, 0.36, 0.92], [0.37, 13.45, 11.19], [14.16, 14.08, 7.87], [12.82, 3.22, 7.91], [6.61, 12.44, 12.79], [0.37, 5.89, 6.11], [13.09, 13.17, 0.11], [5.43, 1.93, 7.0], [11.54, 4.5, 14.11], [4.49, 10.53, 10.8], [2.37, 1.56, 3.76], [12.7, 6.62, 9.06], [2.04, 7.74, 9.82], [7.12, 13.41, 4.67], [1.0, 10.14, 4.36], [12.68, 13.65, 3.91], [1.59, 11.1, 8.41], [1.29, 12.84, 2.07], [3.32, 8.69, 6.58], [3.72, 5.27, 7.8], [3.3, 14.23, 9.31], [3.79, 7.12, 1.12], [6.61, 9.81, 5.21]], "Sb": [[7.55, 8.47, 11.37], [7.43, 6.91, 3.35], [7.1, 5.04, 9.32], [3.66, 0.15, 6.91], [6.98, 0.57, 13.1], [13.85, 0.3, 1.91], [0.23, 7.74, 1.7], [7.67, 14.07, 8.03], [13.41, 1.02, 9.89], [4.21, 8.57, 13.51], [9.84, 0.19, 13.3], [10.65, 5.76, 3.96], [13.05, 1.96, 5.78], [9.81, 11.41, 11.05], [12.22, 10.4, 9.8], [9.58, 4.36, 10.56], [11.23, 2.57, 1.32], [5.7, 1.25, 2.64], [13.29, 10.1, 12.58], [12.79, 3.89, 3.45], [4.16, 12.26, 12.56], [0.81, 4.45, 8.08], [10.72, 9.49, 13.72], [7.41, 5.01, 5.6], [5.4, 2.61, 9.34], [8.97, 3.68, 2.71], [13.08, 10.67, 5.4], [4.24, 4.92, 5.37], [10.05, 12.14, 0.67], [2.05, 10.01, 10.6], [8.31, 5.87, 0.84], [5.62, 6.34, 11.39], [10.01, 7.01, 11.71], [2.95, 7.36, 4.59], [0.65, 4.9, 1.89], [10.35, 14.31, 3.4], [5.03, 8.43, 2.88], [10.48, 0.16, 7.93], [6.39, 4.48, 13.5], [0.8, 7.97, 13.23], [10.31, 11.76, 7.04], [1.95, 2.11, 12.41], [7.07, 8.69, 14.2], [10.17, 1.89, 5.66], [11.82, 10.53, 2.82], [8.82, 9.89, 3.61], [0.38, 5.55, 11.75], [11.69, 7.89, 1.7], [8.05, 11.3, 8.75], [6.94, 7.23, 7.43], [9.69, 8.07, 7.02], [1.91, 12.38, 4.46], [10.18, 5.22, 6.72], [14.2, 7.9, 7.51], [2.83, 2.38, 1.47], [7.42, 11.18, 1.34]]}}, "density": {"method": "The volume that VASP's r²SCAN+rVV10 gave after the learned potential's quench.", "known_error": "It was about 4% under the measured density in 32 chalcogenide glasses and films.", "g_per_cm3": 4.82}, "thermal_conductivity": {"method": "Calculated by the harmonic theory of Allen and Feldman, in r²SCAN+rVV10 without spin, by our plane-wave PAW DFT code. That relaxed the cell's atoms again at its volume, to 0.003 eV/Å, and found its force constants by perturbation theory, at 300 eV and Γ. They were interpolated to 4×4×4 wavevectors, with the long-ranged forces of the Born charges. A mode's diffusivity sums its couplings to the others by the heat flux, and we gave that sum's delta function a Gaussian's standard deviation of 0.42 meV, which is four spacings of the lower half of the modes. The modes have Bose–Einstein statistics, and the structure is frozen at every temperature. Anharmonicity, the long free paths of sound waves, any electrons' heat and a film's interfaces are left out.", "known_error": "It usually reads low, and it failed its check on changes. For about 35 chalcogenide glasses and films at room temperature, it gave a median of about 0.75 of the measured value, and 0.6 to 1.15 for eight in ten. Most bulk selenides read about 0.7, as did Ge₂Sb₂Te₅, the best-measured film, while one laboratory's films and two Te-rich glasses mostly read high. It followed the changes among bulk Ge–Ga–Se glasses, but among like tellurides it did worse than assuming none. Other temperatures are unchecked, and many such glasses soften or crystallise below 600 K.", "at_300_k_w_per_m_k": 0.153, "along_x_y_and_z_at_300_k_w_per_m_k": [0.152, 0.155, 0.154], "by_temperature_w_per_m_k": {"100 K": 0.136, "150 K": 0.146, "200 K": 0.15, "250 K": 0.152, "300 K": 0.153, "400 K": 0.155, "500 K": 0.155, "600 K": 0.156}}, "dielectric_response": {"method": "Perturbation theory in r²SCAN+rVV10 by our DFT code, on one shifted k-point, with the ions' part from the harmonic modes at Γ. One soft mode can dominate that part in a cell.", "known_error": "These weren't checked against measurements, and defect levels in a quenched cell's gap can inflate them. In 99 chalcogenide cells the electronic constant was a median 6% above that of a method in VASP, and the static one 9%. In this cell, the program warned that the k-points may be too few for this response.", "electronic_dielectric_constant": 16.8, "static_dielectric_constant": 26.5, "mean_born_charges_e": {"Ge": 2.22, "S": -2.31, "Sb": 1.17}}, "run_times": ["r²SCAN+rVV10 relaxation, perturbation theory with a field and Allen–Feldman sums in our DFT code (100 atoms): 834 s on 16 vCPUs (AMD EPYC)."]}